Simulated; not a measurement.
{"formula": "Ho2O2(CN2)", "space_group": "P-3m1", "property": "band gap", "method": {"name": "HSE06, without phonons or spin–orbit coupling", "program": "our DFT code"}, "notes": ["Real 4f levels can lie within the gap, and absorb light below it.", "Coordinates of k are in the reciprocal axes of the conventional cell.", "The remaining notes are on the crystal's structure and ground state.", "Ho is calculated as trivalent, with its 4f electrons held in the core, so their moment and levels are left out. Its PAW file is pslibrary's, regenerated with an added f projector that was set by agreement with VASP."], "values": {"band_gap_eV": 5.21, "gap_type": "direct", "valence_top_at": "Γ", "conduction_bottom_at": "Γ", "least_direct_gap_eV": 5.21}, "structure": {"cell": {"a": 3.679, "c": 8.131}, "sites": [["Ho", "2d", "1/3", "2/3", 0.3233], ["C", "1a", 0, 0, 0], ["O", "2d", "1/3", "2/3", 0.6026], ["N", "2c", 0, 0, 0.1509]], "relaxed_in": "r²SCAN", "starting_structure": "a calculated one from the Materials Project"}, "ground_state": {"method": "r²SCAN", "program": "our DFT code", "energy_above_hull_meV_per_atom": 0, "band_gap_eV": 4.37, "magnetic_order_without_4f_moments": "none"}, "notes_on_the_results": {"notes": ["The valence bands are as high at a point near k = (0.05, 0, 0.1), to within 0.01 eV.", "The remaining notes are on the crystal's structure and ground state.", "An estimate puts this formula's other structure higher. It rests on a stored DFT result in VASP's r²SCAN, shifted by a fit to the scale of our DFT code's r²SCAN. Only the shift depends on a structure that a learned potential relaxed."], "on_the_method": {"known_error": "In our tests on crystals other than halides to which it gave 4 to 6 eV, HSE06 missed 14 measured band gaps by 0.4 eV on average, nearly always too narrow, and 28 edges of absorption by as much, either way."}}, "run_times": {"this_property": ["Our DFT code, HSE06 single point with band energies (7 atoms, 75 k-points, bands at 5 k-points): 28 s on 16 vCPUs (AMD EPYC)."]}}